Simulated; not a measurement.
{"formula": "Cs3HTe", "space_group": "Pm-3m", "property": "effective masses", "method": {"name": "r²SCAN+rVV10 without spin–orbit coupling or phonons, as the bare bands' conductivity masses, averaged over each edge's carriers at 300 K", "program": "The DFT code and BoltzTraP2 26.3.1", "known_error": "In our tests against HSE06 with spin–orbit coupling, r²SCAN's mean masses were 8% off for the electrons of 12 semiconductors and 13% off for the holes of nine, which were mostly too light."}, "notes": ["The distance to the next band is the least at one k-point, among the states within 0.1 eV of the edge.", "Spin–orbit coupling on its heavy atoms can change the masses markedly.", "The remaining notes are on the crystal's structure and ground state.", "The gap in r²SCAN+rVV10 is typically 20 to 30% too narrow, by our tests.", "With spin–orbit coupling a gap in r²SCAN+rVV10 is usually too narrow, so it needn't be nearer the real one than the gap without."], "caution": "Some of these results are doubtful; see the notes after them.", "structure": {"cell": {"a": 5.815}, "sites": [["Cs", "3c", 0, 0.5, 0.5], ["H", "1b", 0.5, 0.5, 0.5], ["Te", "1a", 0, 0, 0]], "relaxed_in": "r²SCAN+rVV10", "starting_structure": "a calculated one from the Open Quantum Materials Database"}, "values": {"electron_mass_mₑ": 0.45, "electron_density_of_states_mass_mₑ": 0.77, "effective_density_of_conduction_states_at_300_K_per_cm3": 1.7e+19, "conduction_bottom_at": "Γ", "distance_to_the_next_conduction_band_eV": 0.0, "hole_mass_mₑ": 0.95, "hole_density_of_states_mass_mₑ": 1.3, "effective_density_of_valence_states_at_300_K_per_cm3": 3.8e+19, "valence_top_at": "R", "distance_to_the_next_valence_band_eV": 0.0}, "ground_state": {"method": "r²SCAN+rVV10", "program": "dft", "energy_above_hull_meV_per_atom": 12, "magnetic_order": "none"}, "notes_on_the_results": {"notes": ["Two bands meet at the conduction bottom, to within 5 meV.", "HSE06 puts the valence top at Γ, so the holes' masses may differ from these.", "With spin–orbit coupling the valence top is at Γ, so the holes' masses may differ from these.", "The remaining notes are on the crystal's structure and ground state.", "The crystal's relaxation began in space group Pnma with 20 atoms in the primitive cell, and ended within 0.03 Å of the higher symmetry of space group Pm-3m.", "The crystal lies 12 meV per atom above another structure of this formula, one from Alexandria in space group P6_3/mmc."]}, "run_times": {"this_property": ["r²SCAN+rVV10 single point with band energies, 4 runs (5 atoms, 54 k-points): from 8 s (bands at 19 k-points) to 19 s (bands at 96 k-points) on 4 vCPUs (Intel Xeon), summing to 51 s.", "r²SCAN+rVV10 single point with band energies, 2 runs (5 atoms, 54 k-points, bands at 320 k-points): 7 to 15 s each on 16 vCPUs (Intel Xeon).", "BoltzTraP2, band interpolation and Boltzmann transport (5 atoms, 7 bands, 229 irreducible k-points): 9 s on 4 vCPUs (AMD EPYC).", "Together these used 9.9 vCPU-minutes."]}}